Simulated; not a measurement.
{"property": "core-level binding energies and their shifts (XPS)", "surface": "bare Ir(111)", "species": "TaCl5 (tantalum pentachloride), adsorbed whole. Its Ta is bonded to 3 Ir of the surface; 4 of its Cl are each bonded to 1 Ir of the surface.", "structure_from": "r²SCAN+rVV10 in our DFT code relaxed it, after a search with a learned potential. It's the lowest structure found in which the adsorbate stays whole, and its reactions, which may lead lower, weren't searched for. In that functional it lies at -2.84 eV from the clean slab and the free adsorbate.", "series": ["Core levels after adsorption of compounds of Ta on bare Ir(111), changing the ligands", "Core levels after adsorption of the compounds MCl5 on bare Ir(111), changing the central atom M", "Core levels after adsorption of TaCl5 on the close-packed faces of bare metals, changing the metal"], "slab": "The slab was cut from the bulk crystal, with 4 atomic layers. The lowest 2 are held at the bulk's places. Here its cell has 64 Ir, Ta and 5 Cl in all, on 1.02 nm², which makes 0.98 of the added species per nm².", "definition": "A binding energy is the energy that takes one electron out of that atom's core shell, with the other electrons relaxed and the nuclei held, as in the main line of an X-ray photoelectron spectrum (XPS). It counts from the Fermi level. For a shift from a gas, the clean face's work function is added. A shift is this line less the other, so that a positive one is a higher binding energy. Its initial-state part is the change in the depth of the shell's Kohn–Sham level without a hole, and its final-state part is the rest, which is negative where the hole is better screened. Satellites, multiplets and vibrations are left out.", "method": "Plane-wave PAW DFT in VASP 6.6.1, in r²SCAN, RPBE and PBEsol, all on that one structure, with a cutoff of 450 eV, real-space projectors, Gaussian smearing of 0.15 eV, a shifted 3×3 mesh, and the Coulomb kernel cut off across the vacuum. The PAW files are Ir, Ta_pv and Cl_GW. Each energy is the difference of two self-consistent total energies, with and without the hole (ΔSCF). The hole is spherical and has no spin, and the rest of the core is frozen. The runs have no spin. The electron goes to the Fermi level. Our own classical correction, for a charge and its mirror image with the calculated dipole, takes out the repulsion of the hole's periodic images. Charges are Bader's, from critic2, and count the hole's own. They're only a rough guide to a shift, since a hole makes its atom's basin swell, and the border between two atoms of one element moves easily. So a species' gain of Bader electrons overstates what the hole draws from the slab, most of all where its atom is bonded to the surface. A bond here is a distance within about 0.4 Å of the sum of two covalent radii.", "scale": "The calculation gives only differences, so each functional is made to match one measured line of each element, which no shift depends on: Ta 4f7/2 at 21.6 eV from the Fermi level in tantalum (as given by the X-Ray Data Booklet); Cl 2p3/2 at 207.39 eV in HCl gas (as given by Beach, 1985); Ir 4f7/2 at 60.8 eV from the Fermi level in iridium (as given by the X-Ray Data Booklet).", "known_errors": "Our lab check was on faces of metals, clean and with atoms or small molecules. r²SCAN missed 19 measured shifts of the substrate's own top atoms by 0.07 eV on average, or 20% of their mean size (RPBE by 0.06 eV and PBEsol by 0.06 eV), and by 0.1 at most, and had the right sign in 15 of the 15 of 0.2 eV or more. It missed 34 binding energies by 0.20 eV on average, or 0.05% (RPBE by 0.26 eV and PBEsol by 0.27 eV), and by 0.7 at most. In a change of those from one species or surface to another it missed by 0.29 eV, or 23% of the changes' mean size. That met our own marks. It had no case like this one, with such a species on this sort of substrate, so these values' errors may be larger. A transition metal's own line in a compound is less sure: r²SCAN missed 6 measured shifts of Ti, Cr, Fe and Co between gases by 0.45 eV on average, or 18% (HSE06 by 0.30 eV). The scale of Ta is set in a metallic crystal, and carries over to other materials less well. On such scales r²SCAN's binding energies of gases were off from measurements by -0.1 to +0.1 eV for Sn, -1.2 to -0.3 eV for Ti, -1.1 to -0.3 eV for Cr, +0.3 to +0.4 eV for Fe and +0.2 to +0.9 eV for Co (at most 0.3%), and no other element was tested. A distance between such a line and another element's has that error too, and shifts between like compounds should be surer. On the molecules by which we chose the PAW files, r²SCAN's shifts differed on average from those of all-electron PySCF, whose whole core relaxes, by 0.19 eV for Ta (6%; 3 molecules; 0.07 eV in the final-state part alone) and 0.09 eV for Cl (3%; 7 molecules; 0.03 eV in the final-state part alone). No all-electron calculation has tested the frozen core of Ir. In tests on Al, Cu or Ru, a line moved by 0.02 eV on average and 0.07 at most with the holes twice as far apart, at the same coverage (6 holes, in PBEsol); by 0.01 eV on average and 0.02 at most with a finer k-mesh (6 holes, in PBEsol); by 0.04 eV on average and 0.14 at most with a cutoff of 600 eV and exact projectors (6 holes, in r²SCAN). At the top of a tall species the holes' distance moved one by 0.11 eV. No thicker slab of a metal was tested. No shift of a surface species from a free molecule was checked against measurements, and such a one also has the error of the face's vacuum level. The lines are for this coverage, and include the field of the species in the other cells. In three PBEsol tests outside metals, a quarter of the coverage moved a line by 0.14 to 0.37 eV, or 14 to 27% of the species' change to the vacuum level. A line also depends on its structure: bonds 0.02 Å shorter moved one molecule's Hf 4f by 0.22 eV.", "substrate": {"about": "Its own lines are of a hole in a supercell of 64 atoms of the bulk crystal, at the slab's calculated lattice. The scales' crystals have lattices of their own, so even a pure metal's line can differ a little from the one that sets its scale.", "binding_energy_eV": {"Ir 4f7/2": {"r²SCAN": 60.81, "RPBE": 60.81, "PBEsol": 60.81}}, "clean_face's_work_function_eV": {"r²SCAN": 5.56, "RPBE": 5.35, "PBEsol": 5.64}, "work_function_with_the_species_in_r²SCAN_eV": 5.66}, "lines": [{"line": "Ta 4f7/2", "atom": "Ta1", "which_is": "Ta in TaCl5, bonded to 5 Cl, and to 3 Ir of the surface", "atoms_like_it_with_itself": 1, "bond_lengths_ang": {"Cl": [2.33, 2.44, 2.44, 2.56, 2.56], "surface Ir": [2.51, 2.91, 2.91]}, "height_over_the_clean_face's_outermost_heavy_atom_ang": 2.3, "binding_energy_eV": {"r²SCAN": 24.45, "RPBE": 24.2, "PBEsol": 24.12}, "shifts": [{"from": "free TaCl5's Ta bonded to 5 Cl", "eV": {"r²SCAN": -3.83, "RPBE": -3.75, "PBEsol": -3.48}, "initial-state_part_in_r²SCAN_eV": -0.8, "final-state_part_in_r²SCAN_eV": -3.03}], "in_r²SCAN": {"bader_charge_without_and_with_the_hole_e": [2.14, 1.66], "species'_gain_of_bader_electrons_with_the_hole": 1.21, "correction_for_the_hole's_images_already_included_eV": 0.0}}, {"line": "Cl 2p3/2", "atom": "Cl2", "which_is": "Cl in TaCl5, bonded to Ta, and to Ir of the surface", "atoms_like_it_with_itself": 4, "bond_lengths_ang": {"Ta": [2.56], "surface Ir": [2.41]}, "height_over_the_clean_face's_outermost_heavy_atom_ang": 2.4, "binding_energy_eV": {"r²SCAN": 198.22, "RPBE": 198.31, "PBEsol": 198.35}, "shifts": [{"from": "free TaCl5's Cl bonded to Ta (the mean of 5 such atoms, at 205.97 eV in r²SCAN, which lie from 205.54 to 206.26)", "eV": {"r²SCAN": -2.19, "RPBE": -2.19, "PBEsol": -1.97}, "initial-state_part_in_r²SCAN_eV": 0.42, "final-state_part_in_r²SCAN_eV": -2.61}], "in_r²SCAN": {"bader_charge_without_and_with_the_hole_e": [-0.46, 0.0], "species'_gain_of_bader_electrons_with_the_hole": 0.67, "range_of_the_like_atoms'_initial-state_shifts_from_this_one_eV": [0.0, 0.3], "correction_for_the_hole's_images_already_included_eV": -0.01}}, {"line": "Cl 2p3/2", "atom": "Cl3", "which_is": "Cl in TaCl5, bonded to Ta", "atoms_like_it_with_itself": 1, "bond_lengths_ang": {"Ta": [2.33]}, "height_over_the_clean_face's_outermost_heavy_atom_ang": 4.5, "doubt": "The hole draws much of an electron from the slab, although it lies over 4 Å above the surface. That state may be weak in a spectrum, whose main line would then lie higher.", "binding_energy_eV": {"r²SCAN": 197.89, "RPBE": 197.99, "PBEsol": 198.01}, "shifts": [{"from": "free TaCl5's Cl bonded to Ta (the mean of 5 such atoms, at 205.97 eV in r²SCAN, which lie from 205.54 to 206.26)", "eV": {"r²SCAN": -2.51, "RPBE": -2.51, "PBEsol": -2.32}, "initial-state_part_in_r²SCAN_eV": -0.54, "final-state_part_in_r²SCAN_eV": -1.97}], "in_r²SCAN": {"bader_charge_without_and_with_the_hole_e": [-0.54, 0.04], "species'_gain_of_bader_electrons_with_the_hole": 0.84, "correction_for_the_hole's_images_already_included_eV": -0.12}}, {"line": "Ir 4f7/2", "atom": "Ir4", "which_is": "surface Ir bonded to 9 Ir, and to Cl and Ta of the species", "atoms_like_it_with_itself": 2, "bond_lengths_ang": {"Ir": "2.70 to 2.81", "species Cl": [2.43], "species Ta": [2.91]}, "height_over_the_clean_face's_outermost_heavy_atom_ang": 0.1, "binding_energy_eV": {"r²SCAN": 60.55, "RPBE": 60.55, "PBEsol": 60.56}, "shifts": [{"from": "the substrate's own line", "eV": {"r²SCAN": -0.26, "RPBE": -0.26, "PBEsol": -0.24}, "initial-state_part_in_r²SCAN_eV": -0.3, "final-state_part_in_r²SCAN_eV": 0.04}], "in_r²SCAN": {"bader_charge_without_and_with_the_hole_e": [-0.03, -0.17], "correction_for_the_hole's_images_already_included_eV": 0.0}}, {"line": "Ir 4f7/2", "atom": "Ir5", "which_is": "surface Ir bonded to 9 Ir, and to Ta of the species", "atoms_like_it_with_itself": 1, "bond_lengths_ang": {"Ir": "2.68 to 2.81", "species Ta": [2.51]}, "height_over_the_clean_face's_outermost_heavy_atom_ang": 0.0, "binding_energy_eV": {"r²SCAN": 60.47, "RPBE": 60.47, "PBEsol": 60.46}, "shifts": [{"from": "the substrate's own line", "eV": {"r²SCAN": -0.34, "RPBE": -0.34, "PBEsol": -0.35}, "initial-state_part_in_r²SCAN_eV": -0.53, "final-state_part_in_r²SCAN_eV": 0.19}], "in_r²SCAN": {"bader_charge_without_and_with_the_hole_e": [-0.3, -0.43], "correction_for_the_hole's_images_already_included_eV": 0.0}}, {"line": "Ir 4f7/2", "atom": "Ir6", "which_is": "surface Ir bonded to 9 Ir, and to Cl of the species", "atoms_like_it_with_itself": 2, "bond_lengths_ang": {"Ir": "2.69 to 2.77", "species Cl": [2.41]}, "height_over_the_clean_face's_outermost_heavy_atom_ang": 0.1, "binding_energy_eV": {"r²SCAN": 60.61, "RPBE": 60.6, "PBEsol": 60.62}, "shifts": [{"from": "the substrate's own line", "eV": {"r²SCAN": -0.2, "RPBE": -0.2, "PBEsol": -0.19}, "initial-state_part_in_r²SCAN_eV": -0.25, "final-state_part_in_r²SCAN_eV": 0.05}], "in_r²SCAN": {"bader_charge_without_and_with_the_hole_e": [0.09, -0.07], "correction_for_the_hole's_images_already_included_eV": 0.0}}], "agreement_of_the_functionals": {"shifts_whose_sign_they_agree_on": 6, "shifts_whose_sign_they_disagree_on": 0, "their_mean_span": "0.13 eV, or 9% of the shifts' mean size"}, "clean_face's_top_atoms'_binding_energies_in_r²SCAN_eV": ["Ir bonded to 9 Ir, 0.0 Å deep: 60.34", "Ir bonded to 12 Ir, 2.2 Å deep: 60.96"], "structure": {"about": "In Å, with z along the outward normal. The atoms with lines are numbered, and the rest of the species and the slab's nearest atoms follow.", "cell_ang": [[10.844, 0.0, 0.0], [-5.422, 9.391, 0.0], [0.0, 0.0, 22.0]], "atoms": ["Ta1 0.00 0.00 0.00", "Cl2 -0.07 -2.55 0.13", "Cl3 0.53 -0.31 2.25", "Ir4 -1.88 -0.51 -2.16", "Ir5 0.93 -0.54 -2.27", "Ir6 -0.46 -2.89 -2.22", "Cl -0.81 2.29 0.21", "Cl -2.39 -0.44 0.21", "Cl 2.17 1.34 0.13", "Ir 2.27 1.84 -2.22", "Ir -0.50 1.88 -2.16", "Ir 2.26 -2.86 -2.31", "Ir 3.61 -0.53 -2.31", "Ir 0.87 -2.07 -4.47", "Ir -0.48 0.28 -4.41", "Ir 2.23 0.28 -4.47", "Ir -0.48 -4.40 -4.45", "Ir 0.88 -5.22 -2.30", "Ir -4.57 -0.51 -2.31", "Ir -1.84 -5.20 -2.30", "Ir -1.82 -2.06 -4.41", "Ir -3.22 -2.87 -2.30", "Ir -3.23 1.87 -2.32", "Ir -3.18 0.28 -4.47", "Ir 3.58 -5.17 -2.31", "Ir -4.54 -5.17 -2.30"]}, "run_times": ["the ground state of a slab in VASP, in PBEsol and then RPBE and then r²SCAN (70 atoms): 2,734 s on 16 vCPUs (Intel Xeon).", "a core hole of a slab in VASP, in PBEsol and then RPBE and then r²SCAN, 6 runs (70 atoms): 1,561 to 3,029 s each on 16 vCPUs (AMD EPYC, Intel Xeon)."]}